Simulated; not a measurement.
{"guest": "Pd", "face": "C49-TiSi₂(021)", "about": "Pd in place of Si, from the face inwards. That bears on whether it gathers at the face of a growing film of TiSi2, or is buried in it. The face was cut from the crystal with a = 3.54, b = 13.59, c = 3.57 Å, with Si outermost. By rev-vdW-DF2's static energies this ending would take up more Si even at the film's Si-poor limit, so the real face would probably be partly covered.", "method": "Plane-wave PAW DFT in VASP 6.6.1, with its usual datasets at 450 eV. rev-vdW-DF2 made the structures, from the proposals of the learned potential PET-MAD. RPBE, BEEF-vdW and r²SCAN+rVV10 are single points on those, with all lengths scaled to each one's own lattice. The face is an ideal one, in a small cell with no other defect, and energies are electronic unless they say otherwise. The slab is Ti24Si48, 11.8 Å thick with its lowest 24 atoms held, in a cell of 0.81 nm² by 25.3 Å. Its k-mesh is 2×2 shifted for structures and 4×4 shifted for energies, which are extrapolated from a Gaussian smearing of 0.2 eV, and have a dipole correction. The slab's runs have no spin, and each state was tested for a magnet from one start in rev-vdW-DF2. Against rev-vdW-DF2's, lengths are +0.8% in RPBE, -0.1% in BEEF-vdW, -0.4% in r²SCAN+rVV10. The guest is counted from solid Pd, and the atom that it replaces from solid Si, which needn't be in equilibrium with this compound.", "search": "One Si atom was replaced in each of 4 of its planes, which belong to 2 unlike sublattices. Energies are compared within each. At each site, PET-MAD relaxed 32 starts up to 1.5 Å off the site, and DFT the lowest one or two that stayed within 2.4 Å of it and left the other atoms on theirs. Any structure in which whole planes of the film had slid was set aside, even if lower, since these values are for the unfaulted film. The guest may be lower between the atoms, on top of the face, or where a neighbour has filled the site, none of which is sought here, and nor is any barrier.", "known_errors": ["Our check against measurements, mostly quoted ones, had only lone atoms in pure metals, with no halogen and only two on a lattice site. It added the interstitials' zero-point energies. For the deepest H's energy against the enthalpy of solution in the bulk, in 14 cases (H), rev-vdW-DF2 was off by a mean 0.11 eV (24% of their mean size), and by 21% in the changes between them, which met our mark. The first figure is 42% in RPBE, 52% in BEEF-vdW and 23% in r²SCAN+rVV10. For the face's state against the deepest, beside the enthalpy of segregation, in 15 cases (C, S, Si and H), rev-vdW-DF2 was off by a mean 0.29 eV (23% of their mean size), and by 56% in the changes between them, which missed our mark. The first figure is 25% in RPBE, 25% in BEEF-vdW and 30% in r²SCAN+rVV10. Those on a lattice site were off by 0.70 eV (50%) and 0.75 eV (79%), against measurements that we had marked beforehand as weak.", "In random samples, the differences between a case's states and tops moved by a mean 0.01 eV (1% of their mean size) and at most 0.10 eV, in 174 cases, with two more k-points each way in rev-vdW-DF2. Lone atoms' formation energies then moved by a mean 0.01 eV (1% of their mean size) and at most 0.14 eV, in 171 cases. The Bader charges' grid wasn't tested.", "Our DFT code, a second code with its own datasets, differed on the energies between states and tops by a mean 0.02 eV (1% of their mean size) and at most 0.14 eV, in 122 cases, and in r²SCAN+rVV10 by a mean 0.02 eV (1% of their mean size) and at most 0.15 eV, in 122 cases. It didn't repeat the formation energies.", "On lattice sites, a larger slab moved those differences in rev-vdW-DF2 by a mean 0.11 eV (13% of their mean size) and at most 0.53 eV, in 18 cases, and the formation energies by a mean 0.09 eV (5% of their mean size) and at most 0.59 eV, in 20 cases.", "Between the atoms, a larger slab moved those differences in rev-vdW-DF2 by a mean 0.08 eV (4% of their mean size) and at most 0.37 eV, in 9 cases, and the formation energies by a mean 0.05 eV (4% of their mean size) and at most 0.20 eV, in 9 cases.", "With three times the starts, on the same potential, 1 of 119 states and 1 of 15 tops were new or over 0.05 eV lower."], "sites": [{"site_under_the_outermost_atoms_Å": 0.0, "sublattice": "A", "the_guest_lies": "in the site", "formation_energy_eV": {"rev-vdW-DF2": -0.05, "RPBE": -0.32, "BEEF-vdW": -0.26, "r²SCAN+rVV10": -0.09, "range": "0.27 eV, 150% of their mean size", "signs": "agree"}, "energy_over_that_at_5.4_Å_eV": {"rev-vdW-DF2": -0.64, "RPBE": -0.84, "BEEF-vdW": -0.94, "r²SCAN+rVV10": -0.68, "range": "0.30 eV, 39% of their mean size", "signs": "agree"}, "in_rev-vdW-DF2": {"move_off_the_site_Å": 0.67, "height_over_the_clean_face's_outermost_atoms_Å": 0.13, "nearest_neighbours_Å": {"Si": [2.45, 2.73], "Ti": [2.59, 2.59]}, "bader_charge_e": -0.66, "largest_move_of_a_film_atom_Å": 0.16, "it_and_its_neighbours_Å": "Pd 0.00 0.00 0.13; Si -0.71 0.49 -2.16; Ti -0.27 -2.10 -1.36; Ti 1.86 1.00 -1.36; Si 2.22 -1.53 -0.27"}}, {"site_under_the_outermost_atoms_Å": 0.3, "sublattice": "B", "the_guest_lies": "in the site", "formation_energy_eV": {"rev-vdW-DF2": -0.29, "RPBE": -0.5, "BEEF-vdW": -0.44, "r²SCAN+rVV10": -0.33, "range": "0.21 eV, 54% of their mean size", "signs": "agree"}, "energy_over_that_at_5.1_Å_eV": {"rev-vdW-DF2": -0.36, "RPBE": -0.54, "BEEF-vdW": -0.61, "r²SCAN+rVV10": -0.42, "range": "0.25 eV, 52% of their mean size", "signs": "agree"}, "in_rev-vdW-DF2": {"move_off_the_site_Å": 0.42, "height_over_the_clean_face's_outermost_atoms_Å": -0.31, "nearest_neighbours_Å": {"Si": [2.55, 2.55, 2.82, 2.95], "Ti": [2.64, 2.64, 3.05]}, "bader_charge_e": -0.62, "largest_move_of_a_film_atom_Å": 0.25, "it_and_its_neighbours_Å": "Pd 0.00 0.00 -0.31; Si 1.91 0.79 -1.80; Si -0.06 -2.06 -1.80; Ti -2.32 -0.70 -1.37; Ti -0.16 2.42 -1.37; Si -2.30 1.59 0.04; Si -0.85 0.59 -3.07; Ti 2.43 -1.68 -1.06"}}, {"site_under_the_outermost_atoms_Å": 5.1, "sublattice": "B", "the_guest_lies": "in the site", "formation_energy_eV": {"rev-vdW-DF2": 0.07, "RPBE": 0.04, "BEEF-vdW": 0.17, "r²SCAN+rVV10": 0.1, "range": "0.13 eV, of values near zero", "signs": "agree"}, "in_rev-vdW-DF2": {"move_off_the_site_Å": 0.11, "height_over_the_clean_face's_outermost_atoms_Å": -5.15, "nearest_neighbours_Å": {"Si": [2.5, 2.5, 2.5, 2.5, 2.95, 2.95], "Ti": [2.7, 2.71, 2.8, 2.8]}, "bader_charge_e": -0.9, "largest_move_of_a_film_atom_Å": 0.16, "it_and_its_neighbours_Å": "Pd 0.00 0.00 -5.15; Si -1.60 -1.00 -3.51; Si 0.37 1.85 -3.51; Si -0.24 -1.98 -6.67; Si 1.76 0.92 -6.67; Ti -0.69 0.48 -7.72; Ti -2.14 1.48 -4.38; Ti 0.50 -2.58 -4.16; Ti 2.59 0.44 -4.16; Si -2.72 -0.20 -6.28; Si -0.78 2.62 -6.28"}}, {"site_under_the_outermost_atoms_Å": 5.4, "sublattice": "A", "the_guest_lies": "in the site", "formation_energy_eV": {"rev-vdW-DF2": 0.59, "RPBE": 0.52, "BEEF-vdW": 0.68, "r²SCAN+rVV10": 0.6, "range": "0.16 eV, 27% of their mean size", "signs": "agree"}, "in_rev-vdW-DF2": {"move_off_the_site_Å": 0.17, "height_over_the_clean_face's_outermost_atoms_Å": -5.47, "nearest_neighbours_Å": {"Si": [2.4, 2.41], "Ti": [2.66, 2.66, 2.68, 2.68, 2.91, 2.92]}, "bader_charge_e": -1.06, "largest_move_of_a_film_atom_Å": 0.16, "it_and_its_neighbours_Å": "Pd 0.00 0.00 -5.47; Si 1.85 -1.28 -6.32; Si 0.55 -0.38 -3.16; Ti -2.13 -0.78 -4.07; Ti -0.02 2.27 -4.07; Ti -0.67 -1.76 -7.38; Ti 1.42 1.25 -7.38; Ti 0.66 -2.64 -4.44; Ti 2.71 0.31 -4.44"}}], "doubts": ["Some of these results are doubtful; see the notes after them."], "notes_on_the_results": {"doubts": ["The state at 0.0 Å isn't the lowest that was found. A structure with the guest over 2.4 Å from the site lies 0.06 eV lower, in rev-vdW-DF2 on the structures' mesh, and such structures weren't sought for themselves."]}, "run_times": ["rev-vdW-DF2 single points on a crystal at several volumes in VASP, 3 runs (1 to 6 atoms): 374 to 1,139 s each on 16 vCPUs (AMD EPYC).", "RPBE single points on a crystal at several volumes in VASP, 3 runs (1 to 6 atoms): 23 to 303 s each on 16 vCPUs (AMD EPYC, Intel Xeon).", "BEEF-vdW single points on a crystal at several volumes in VASP, 3 runs (1 to 6 atoms): 225 to 1,017 s each on 16 vCPUs (AMD EPYC, Intel Xeon).", "r²SCAN+rVV10 single points on a crystal at several volumes in VASP, 3 runs (1 to 6 atoms): 84 to 1,072 s each on 16 vCPUs (AMD EPYC).", "a search with the learned potential PET-MAD, 5 runs (72 atoms): 45 to 115 s each on 16 vCPUs (AMD EPYC).", "rev-vdW-DF2 relaxation of a slab in VASP, with the learned potential PET-MAD choosing the steps, 7 runs (72 atoms): 470 to 1,073 s each on 16 vCPUs (AMD EPYC, Intel Xeon).", "rev-vdW-DF2 single point on a slab in VASP, with Bader's charges by critic2, 5 runs (72 atoms): 879 to 1,472 s each on 16 vCPUs (AMD EPYC, Intel Xeon).", "RPBE, BEEF-vdW and r²SCAN+rVV10 single points on a slab in VASP, 5 runs (72 atoms): 3,238 to 4,511 s each on 16 vCPUs (AMD EPYC, Intel Xeon).", "rev-vdW-DF2 test for spin in VASP, 5 runs (72 atoms): 1,034 to 1,379 s each on 16 vCPUs (AMD EPYC, Intel Xeon)."]}